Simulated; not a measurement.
{"formula": "CdCrF6", "space_group": "R-3", "property": "refractive index and optical absorption", "method": {"name": "r²SCAN+U by independent particles, moved to HSE06's gap, without excitons, local fields, phonons or spin–orbit coupling", "program": "dft", "known_error": "We have no test on magnets, and in our tests on 54 other crystals with direct gaps over 1.2 eV, it missed the refractive index measured below the gap by 3% on average."}, "notes": ["The onsets share the error of HSE06's gap. In our tests on 44 magnetic insulators of 3d metals, HSE06 missed the measured gap, mostly an edge of absorption, by 0.7 eV on average, and was usually too wide.", "The remaining notes are on the crystal's structure and ground state.", "In our tests on five chlorides and bromides, the gap in r²SCAN with a U was up to 1.5 eV too narrow. We have tested no fluoride, whose gap may be several eV too narrow.", "r²SCAN+U can choose the wrong magnetic order, or give one to a crystal that really has none."], "caution": "Some of these results are doubtful; see the notes after them.", "values": {"refractive_index_at_long_wavelengths": 1.62, "electronic_permittivity": 2.62, "refractive_index_at_589_nm": 1.64, "refractive_index_at_589_nm_by_polarisation": {"across c": 1.64, "along c": 1.65}, "birefringence_at_long_wavelengths": 0.01, "birefringence_at_589_nm": 0.012, "abbe_number": 30, "onset_of_direct_absorption_at_1_per_μm_eV": 3.25, "onset_above_band_gap_eV": 0.11, "onset_of_direct_absorption_at_10_per_μm_eV": 5.1, "direct_absorption_at_589_nm_per_μm": 0, "efficiency_of_an_ideal_solar_cell_0.5_μm_thick_by_direct_absorption_percent": 1.5}, "structure": {"cell": {"a": 5.117, "c": 14.096}, "sites": [["Cd", "3a", 0, 0, 0], ["Cr", "3b", 0, 0, 0.5], ["F", "18f", -0.0015, 0.2898, 0.4247]], "relaxed_in": "r²SCAN+U (U = 1 eV on Cr)", "starting_structure": "a measured one from the Crystallography Open Database"}, "ground_state": {"method": "r²SCAN+U", "program": "dft", "energy_above_hull_meV_per_atom": 0, "magnetic_order": "ferromagnetic", "kind_of_order_is_decided_in_this_method": false}, "notes_on_the_results": {"notes": ["Every transition is moved up by 2.08 eV, which makes the least direct gap 3.20 eV, as in HSE06. The band gap in HSE06 is 3.14 eV, and without phonons nothing is absorbed between the two.", "The transition across r²SCAN+U's least direct gap, at Γ, is forbidden or nearly so: its Kane energy 2|p|²/m is under 0.01 eV. No transition at that point up to 3.0 eV higher has a mean Kane energy of 1 eV.", "The polarisations' onsets lie close together: their spread, from where one reaches 1 per μm to where all do, is 0.04 eV.", "Up to 10 eV, the mean ε₂, smoothed, has 5 peaks, of which the lowest in energy and the most prominent are 0.20 at 3.4 eV, 1.8 at 5.4 eV, 3.1 at 8.4 eV and 3.0 at 9.3 eV.", "Sunlight (AM1.5G) offers 1.2 mA/cm² above the band gap of 3.14 eV, of which a film 500 nm thick on a mirror, with no reflection at its front, absorbs 0.6 by direct transitions. With only the radiative loss of a perfect absorber with that gap, a film's efficiency would be 1.5%. That is as uncertain as the absorption near the edge.", "The shift exceeds the gap that it corrects, so the strength of the absorption near the edge is uncertain. Where that absorption is strong, the index is uncertain too, even at long wavelengths. In a magnet one shift for all transitions is crude, and those within an ion's own shell, which colour many such crystals, are missing.", "The remaining notes are on the crystal's structure and ground state.", "The magnetic order is undecided, since the lowest states are too close to rank with confidence.", "The gap depends on the order: in r²SCAN+U and on the same k-points, another state, with opposed spins and no net moment, has a gap that is 0.11 eV wider."]}, "run_times": {"this_property": ["HSE06 single point (8 atoms, 4×4×4 k-mesh, spin-polarised): 14 s on 16 vCPUs (AMD EPYC).", "r²SCAN+U single point with independent-particle optics, 2 runs (8 atoms, 8×8×8 k-mesh, spin-polarised): 12 s (1 k-point for the optics, 16 empty bands) and 77 s (29 empty bands) on 16 vCPUs (AMD EPYC).", "Together these used 27 vCPU-minutes."]}}